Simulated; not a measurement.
{"formula": "YFe7Co5", "space_group": "Imm2", "property": "magnetic ground state among collinear orders", "method": {"name": "r²SCAN", "program": "dft", "known_error": "On metals of V to Ni other than oxides and halides in our tests, it told rightly whether a magnet has a net moment or is an antiferromagnet in 82 of 96, made strong magnets' net moments 14% too large on average, and gave moments to 13 of 22 that have no magnetic order. Its competing phases and elements may have used any of our builds. Put on one zero, their energies agreed within 0.13 meV per atom in nine of ten, but about one magnetic run in fifty ended in another state."}, "notes": ["The moments are spins alone, and a site's is that within a sphere whose radius is about 0.4 of its atom's shortest bond.", "A label such as Fe1 counts that element's sites, in the structure's order.", "Moments that are too large can reverse the polarisation's sign, as they do in iron.", "r²SCAN puts the magnetic metals Cr, Fe and Co too low in energy beside many of their compounds, so one that has been made can seem unstable, most of all where that element is among its competing phases.", "In our tests r²SCAN made most magnetic metals' net moments too large, a few by over half. A weak moment can be several times too large, and even a large one may not be real."], "caution": "Some of these results are doubtful; see the notes after them.", "structure": {"cell": {"a": 4.685, "b": 8.406, "c": 8.434}, "sites": [["Y", "2a", 0, 0, 0], ["Fe", "2a", 0, 0, 0.3578], ["Fe", "2a", 0, 0, 0.6397], ["Fe", "2b", 0, 0.5, 0.2705], ["Fe", "4d", 0, 0.2739, 0.5011], ["Fe", "4d", 0, 0.3595, 0.9997], ["Co", "2b", 0, 0.5, 0.7318], ["Co", "8e", 0.2498, 0.2494, 0.2509]], "relaxed_in": "r²SCAN", "starting_structure": "a calculated one from the Alexandria database"}, "values": {"magnetic_order": "ferromagnetic", "kind_of_order_is_decided_in_this_method": true, "net_moment_μB_per_formula_unit": 27.51, "magnetisation_T": 1.93, "site_moments_μB": {"Y": -0.31, "Fe1": 2.93, "Fe2": 2.92, "Fe3": 2.85, "Fe4": 2.86, "Fe5": 2.91, "Co1": 1.89, "Co2": 1.93}, "spin_polarisation_at_fermi_level_percent": -56, "list_of_orders": [{"order": "parallel spins", "energy_meV_per_magnetic_atom": 0}, {"order": "spins opposed in none of the Fe1–Fe2 pairs at 2.38 Å, none of the Co1–Co2 pairs at 2.41 Å, all of the Co2–Fe3 pairs at 2.42 Å and none of the Co2–Fe1 pairs at 2.56 Å", "energy_meV_per_magnetic_atom": 117}, {"order": "spins opposed in all of the Fe1–Fe2 pairs at 2.38 Å, none of the Co1–Co2 pairs at 2.41 Å, none of the Co2–Fe3 pairs at 2.42 Å and all of the Co2–Fe1 pairs at 2.56 Å", "energy_meV_per_magnetic_atom": 135}]}, "ground_state": {"method": "r²SCAN", "program": "dft", "energy_above_hull_meV_per_atom": 85}, "notes_on_the_results": {"notes": ["By their coarse meshes of k-points, the list's energies can be several meV off.", "The polarisation is averaged over about 0.1 eV, and is negative since it favours the minority spin.", "The opposed moments on Y are too small to count in the order's name, and over 0.5 μB they would make it ferrimagnetic.", "This is the lowest state found from 52 collinear starts. The list's distances and energies, per Fe or Co atom, are from rougher runs with fewer k-points, on the structure relaxed from parallel spins. With the two compared states relaxed and with the full k-points, the best other state lies 108 meV per Fe or Co atom higher. The list leaves out further states, from +136 up."]}}